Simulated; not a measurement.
{"formula": "Ca6N3Br2F", "space_group": "P-3m1", "property": "refractive index and optical absorption", "method": {"name": "r²SCAN by independent particles, moved to HSE06's gap, without excitons, local fields, phonons or spin–orbit coupling", "program": "dft", "known_error": "In our tests on 54 crystals with direct gaps over 1.2 eV, it missed the refractive index measured below the gap by 3% on average, while Abbe numbers were about a quarter too high, and absorption near the edge was often only half the measured."}, "notes": ["The onsets share the error of HSE06's gap. In our tests on 150 semiconductors to which it gave 1 to 4 eV, HSE06 missed the measured gap by 0.3 eV on average, and was up to about 1 eV too narrow in ionic ones.", "The remaining notes are on the crystal's structure and ground state.", "The gap in r²SCAN is typically 20 to 30% too narrow, by our tests."], "structure": {"cell": {"a": 3.646, "c": 19.391}, "sites": [["Ca", "2c", 0, 0, 0.2934], ["Ca", "2d", "1/3", "2/3", 0.0631], ["Ca", "2d", "1/3", "2/3", 0.5806], ["N", "1a", 0, 0, 0], ["N", "2d", "1/3", "2/3", 0.3564], ["Br", "2d", "1/3", "2/3", 0.8218], ["F", "1b", 0, 0, 0.5]], "relaxed_in": "r²SCAN", "starting_structure": "a calculated one, made by putting other elements into a structure from the Materials Project or the Crystallography Open Database and relaxing it with the learned potential PET-OMat"}, "values": {"refractive_index_at_long_wavelengths": 2.09, "electronic_permittivity": 4.35, "refractive_index_at_589_nm": 2.18, "refractive_index_at_589_nm_by_polarisation": {"across c": 2.17, "along c": 2.2}, "birefringence_at_long_wavelengths": 0.03, "birefringence_at_589_nm": 0.03, "abbe_number": 15, "onset_of_direct_absorption_at_1_per_μm_eV": 3.33, "onset_above_band_gap_eV": 0.03, "onset_of_direct_absorption_at_10_per_μm_eV": 3.67, "direct_absorption_at_589_nm_per_μm": 0, "efficiency_of_an_ideal_solar_cell_0.5_μm_thick_by_direct_absorption_percent": 2.1}, "ground_state": {"method": "r²SCAN", "program": "dft", "energy_above_hull_meV_per_atom": 10, "magnetic_order": "none"}, "notes_on_the_results": {"notes": ["Every transition is moved up by 0.59 eV, which makes the least direct gap 3.30 eV, as in HSE06. That is also its band gap.", "The transition across r²SCAN's least direct gap, at Γ, is allowed: its Kane energy 2|p|²/m is 1.57 eV, as a mean over polarisations (2.4 across c and 0.00 along c). That is summed over the 2 transitions within about 0.03 eV of the lowest.", "Some polarisation reaches 1 per μm at 3.31 eV, and at 3.53 eV all of them do, a spread of 0.22 eV. By axis, it is first reached at 3.31 eV across c and 3.53 eV along c.", "Up to 10 eV, the mean ε₂, smoothed by 0.1 eV, has peaks of 5.5 at 5.3 eV and 6.4 at 9.0 eV."]}, "run_times": {"this_property": ["HSE06 single point with band energies (12 atoms, 98 k-points, bands at 4 k-points): 35 s on 16 vCPUs (Intel Xeon).", "r²SCAN single point with independent-particle optics (12 atoms, 144 k-points, 123 bands, k·p interpolation between the k-points): 55 s on 4 vCPUs (Intel Xeon).", "r²SCAN single point with independent-particle optics (12 atoms, 144 k-points, 1 k-point for the optics, 52 empty bands): 21 s on 4 vCPUs (Intel Xeon).", "Together these used 14 vCPU-minutes."]}}